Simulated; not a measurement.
{"formula": "TiNiAg", "space_group": "I4mm", "property": "relaxed structure and formation energy", "method": {"name": "r²SCAN", "program": "dft", "known_error": "On alloys and other crystals with few anions or none in our tests, it missed measured formation enthalpies by 0.05 eV per atom and volumes by 1.5% on average. Its competing phases and elements may have used any of our builds. Put on one zero, their energies agreed within 0.13 meV per atom in nine of ten, but about one magnetic run in fifty ended in another state."}, "notes": ["A learned potential took the relaxation's first steps, and DFT finished it. No distortion of lower symmetry was looked for, except any that an order of spins or orbitals brings, so the crystal may be unstable against one.", "The hull is built from a list of measured and predicted phases of these elements, in the same method. Most of those were relaxed by a learned potential and then loosely by DFT, which in a few left the potential's cell as it was.", "In our tests the cohesive energies of 22 transition metals missed by 0.4 eV per atom on average, and a compound carries its elements' errors in proportion.", "The states at the Fermi level are averaged over about 0.1 eV.", "The formation energy is relative to ω-Ti (lower in r²SCAN than its usual form), ferromagnetic fcc Ni and fcc Ag.", "Our list of phases has no other structure of this formula, so none was compared."], "values": {"formation_energy_eV_per_atom": -0.152, "energy_above_hull_meV_per_atom": 115, "cohesive_energy_eV_per_atom": 4.22, "band_gap_eV": 0.0, "states_at_fermi_level_per_eV_per_atom": 0.39, "unenhanced_sommerfeld_coefficient_mJ_per_K2_per_mol_of_atoms": 0.91, "density_g_per_cm3": 8.19, "volume_Å3_per_atom": 14.49, "magnetic_order": "none", "dimensions_of_bonding": 3, "is_polar": true, "nearest_neighbours_Å": {"Ti–Ni": 2.51, "Ti–Ag": 2.69}, "neighbours": {"Ti": "5 Ni (4 at 2.51 and 1 at 3.20 Å), 5 Ag (1 at 2.69 and 4 at 2.78 Å) and 4 Ti at 3.17 Å", "Ni": "5 Ti (4 at 2.51 and 1 at 3.20 Å), 5 Ag (4 at 2.73 and 1 at 2.77 Å) and 4 Ni at 3.17 Å", "Ag": "5 Ti (1 at 2.69 and 4 at 2.78 Å), 5 Ni (4 at 2.73 and 1 at 2.77 Å) and 4 Ag at 3.17 Å"}, "lowest_mixture_of_other_formulas": [{"formula": "TiNi", "space_group": "Cmcm", "share_of_atoms": 0.667, "formation_energy_eV_per_atom": -0.4, "structure_is_from": "the Materials Project"}, {"formula": "Ag", "share_of_atoms": 0.333}], "energy_above_that_mixture_meV_per_atom": 115}, "structure": {"cell": {"a": 3.169, "c": 8.655}, "sites": [["Ti", "2a", 0, 0, 0], ["Ni", "2a", 0, 0, 0.3696], ["Ag", "2a", 0, 0, 0.6894]], "relaxed_in": "r²SCAN", "before_relaxation": {"source": "a guess, made by putting other elements into another crystal's structure, and relaxing or resizing it with learned potentials", "space_group": "I4mm", "cell": {"a": 3.181, "c": 8.586}, "sites": [["Ti", "2a", 0, 0, 0], ["Ni", "2a", 0, 0, 0.3678], ["Ag", "2a", 0, 0, 0.6878]]}}, "notes_on_the_results": {"notes": ["The relaxed crystal is itself among the listed phases, one built by analogy with a form of TiNiCu.", "No lower state came from starting with parallel or opposed spins."]}, "run_times": {"relaxation_and_ground_state": ["The learned potential PET-OMat, first guess at the structure, which DFT may not use (3 atoms): 7 s on 4 vCPUs (Intel Xeon).", "r²SCAN single point, 9 runs: from 6 s (3 atoms, 200 k-points, spin-polarised) to 48 s (6 atoms, 576 k-points, spin-polarised, light settings) on 4 vCPUs (Intel Xeon), summing to 2.9 min.", "r²SCAN relaxation (3 atoms, 864 k-points, 6 steps): 14 s on 4 vCPUs (Intel Xeon).", "r²SCAN relaxation (3 atoms, 5,400 k-points, 5 steps): 15 s on 16 vCPUs (AMD EPYC).", "r²SCAN single point with band energies (3 atoms, 972 k-points, bands at 391 k-points): 13 s on 4 vCPUs (Intel Xeon).", "Together these used 18 vCPU-minutes."]}}